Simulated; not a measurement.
{"formula": "Rb2Cu(H2P2O7)2·2H2O", "space_group": "P-1", "property": "dielectric response", "method": {"name": "r²SCAN finite displacements for the vibrations and the Born charges, by forces and Berry phases, and HSE06 perturbation theory for the electronic permittivity, at 0 K, in its magnetic order", "program": "dft", "known_error": "In our tests of this method on magnetic insulators in which HSE06 gave a value, most of them with a U, the electronic permittivity was typically 5% from the measured one (12 crystals, whose mean errors reached 10%), and the static one typically 7% (15, many measured at room temperature, whose mean errors reached 21%), but no tested crystal was molecular or hydrogen-bonded."}, "notes": ["Perturbation theory here doesn't take r²SCAN with spin, so the electronic permittivity is HSE06's, on the same structure.", "Any group that turns in the real crystal, and would add to the static permittivity, is held here in one orientation.", "The indices and the reflectance, at normal incidence, hold well below the gap and above the vibrations, and the polarisability is by Clausius and Mossotti's relation. A single permittivity is a mean over directions, and the single index and the reflectance follow from the mean electronic permittivity. The principal indices are listed lowest first, and the birefringence is their spread.", "Tensors have x along a and y in the plane of a and b, and a Born tensor is that of the atom at its site's listed position, with a row for each direction of the field. An element's sites are numbered in the structure's order.", "The listed frequencies are harmonic, at Γ and transverse, with each degenerate set given once. Stability away from Γ wasn't calculated.", "The remaining notes are on the crystal's structure and ground state.", "r²SCAN can choose the wrong magnetic order, or give one to a crystal that really has none."], "caution": "Some of these results are doubtful; see the notes after them.", "values": {"static_permittivity": 5.16, "electronic_permittivity": 2.26, "ionic_permittivity": 2.91, "refractive_index": 1.5, "principal_refractive_indices": [1.483, 1.497, 1.524], "birefringence": 0.041, "reflectance_below_the_gap": 0.04, "electronic_polarisability_Å3_per_formula_unit": 26.7, "static_permittivity_tensor": [[5.85, 0.15, 0.15], [0.15, 4.87, -0.34], [0.15, -0.34, 4.77]], "electronic_permittivity_tensor": [[2.29, 0.02, 0.04], [0.02, 2.25, 0.03], [0.04, 0.03, 2.23]], "born_charges_e": [{"site": "Rb", "mean": 1.25, "tensor": [[1.3, -0.08, 0.02], [-0.08, 1.25, 0.02], [0.04, -0.01, 1.21]]}, {"site": "Cu", "mean": 2.03, "tensor": [[1.8, 0.1, 0.14], [0.08, 2.41, 0.45], [0.16, 0.43, 1.89]]}, {"site": "H1", "mean": 0.52, "tensor": [[0.46, 0.21, 0.12], [0.27, 0.75, 0.19], [0.13, 0.17, 0.34]]}, {"site": "H2", "mean": 0.55, "tensor": [[0.3, -0.02, 0.06], [-0.03, 0.31, 0.14], [-0.06, 0.2, 1.04]]}, {"site": "H3", "mean": 0.81, "tensor": [[0.41, -0.08, 0.29], [-0.29, 0.54, -0.83], [0.4, -0.27, 1.48]]}, {"site": "H4", "mean": 0.93, "tensor": [[1.99, 0.71, 0.15], [0.38, 0.45, 0.06], [0.04, 0.01, 0.34]]}, {"site": "P1", "mean": 3.32, "tensor": [[3.6, -0.01, 0.38], [0.08, 3.22, 0.29], [0.28, -0.19, 3.14]]}, {"site": "P2", "mean": 3.38, "tensor": [[3.42, -0.25, -0.28], [0.08, 3.68, 0.04], [-0.15, 0.05, 3.04]]}, {"site": "O1", "mean": -1.02, "tensor": [[-0.82, -0.07, -0.13], [-0.07, -1.03, -0.04], [-0.07, -0.08, -1.22]]}, {"site": "O2", "mean": -1.63, "tensor": [[-2.76, 0.44, -0.01], [0.38, -0.99, -0.09], [-0.03, -0.02, -1.13]]}, {"site": "O3", "mean": -1.47, "tensor": [[-1.35, -0.35, -0.42], [-0.4, -1.62, -0.64], [-0.34, -0.45, -1.44]]}, {"site": "O4", "mean": -1.47, "tensor": [[-1.1, 0.14, 0.07], [0.09, -1.91, -0.7], [0.01, -0.66, -1.4]]}, {"site": "O5", "mean": -1.59, "tensor": [[-1.12, 0.09, -0.16], [-0.01, -2.15, 0.6], [-0.16, 0.33, -1.51]]}, {"site": "O6", "mean": -1.44, "tensor": [[-1.08, -0.3, -0.07], [-0.14, -1.7, 0.73], [-0.13, 0.53, -1.55]]}, {"site": "O7", "mean": -1.63, "tensor": [[-2.05, -0.07, -0.67], [-0.04, -1.07, 0], [-0.44, 0.13, -1.76]]}, {"site": "O8", "mean": -1.52, "tensor": [[-2.1, -0.39, 0.58], [-0.23, -0.93, 0], [0.41, 0.04, -1.53]]}], "infrared_active_frequencies_cm-1": [57, 70, 76, 91, 101, 130, 142, 145, 162, 182, 203, 219, 234, 264, 284, 321, 363, 369, 402, 466, 477, 503, 531, 566, 580, 584, 657, 683, 748, 909, 920, 955, 975, 986, 1080, 1094, 1152, 1174, 1294, 1349, 1658, 2585, 2616, 3537, 3596], "permittivity_that_each_adds": [0.41, 0.1, 0.27, 0.24, 0.15, 0.14, 0.01, 0.0, 0.06, 0.06, 0.1, 0.04, 0.01, 0.02, 0.13, 0.1, 0.11, 0.02, 0.02, 0.06, 0.05, 0.07, 0.06, 0.03, 0.02, 0.01, 0.07, 0.01, 0.01, 0.02, 0.09, 0.02, 0.04, 0.01, 0.06, 0.03, 0.05, 0.06, 0.01, 0.01, 0.0, 0.04, 0.06, 0.0, 0.01], "other_optical_frequencies_cm-1": [41, 56, 63, 68, 87, 102, 111, 130, 139, 143, 174, 189, 209, 216, 275, 306, 325, 372, 406, 451, 465, 511, 533, 541, 582, 591, 654, 682, 758, 900, 929, 962, 977, 995, 1074, 1087, 1165, 1207, 1293, 1351, 1661, 2526, 2634, 3535, 3594], "highest_polar_longitudinal_frequency_cm-1": 3620}, "structure": {"cell": {"a": 6.887, "b": 7.458, "c": 7.827, "alpha": 83.72, "beta": 71.87, "gamma": 84.32}, "sites": [["Rb", "2i", 0.3906, 0.7738, 0.2205], ["Cu", "1a", 0, 0, 0], ["H", "2i", 0.1154, 0.3164, 0.7636], ["H", "2i", 0.132, 0.1864, 0.6157], ["H", "2i", 0.2477, 0.4557, 0.0287], ["H", "2i", 0.4457, 0.2298, 0.3952], ["P", "2i", 0.1734, 0.2302, 0.2334], ["P", "2i", 0.2472, 0.6885, 0.7577], ["O", "2i", 0.0552, 0.2133, 0.7385], ["O", "2i", 0.0659, 0.7284, 0.6657], ["O", "2i", 0.1969, 0.1136, 0.0815], ["O", "2i", 0.2312, 0.8286, 0.887], ["O", "2i", 0.2391, 0.4956, 0.8388], ["O", "2i", 0.2648, 0.4162, 0.1536], ["O", "2i", 0.264, 0.1497, 0.3781], ["O", "2i", 0.435, 0.7122, 0.5854]], "relaxed_in": "r²SCAN", "starting_structure": "a calculated one from the Materials Project"}, "ground_state": {"method": "r²SCAN", "program": "dft", "energy_above_hull_meV_per_atom": 5, "magnetic_order": "ferromagnetic", "kind_of_order_is_decided_in_this_method": false}, "notes_on_the_results": {"notes": ["Of the 2.91 that the ions add to the mean permittivity, 0.41 comes from the vibration at 57 cm⁻¹ (kinetic energy 64% Rb and 23% O), 0.27 from that at 76 cm⁻¹ (49% Rb and 37% O) and 0.24 from that at 91 cm⁻¹ (46% Rb and 42% O). The polar vibrations' mean frequency, weighted by what each adds and taken over inverse squares, is 106 cm⁻¹.", "The lowest optical vibration's kinetic energy is 46% O, 38% Rb and 14% P, and the highest one's 92% H.", "A proton lies in a short hydrogen bond, which harmonic vibrations describe poorly.", "Where the gap without exact exchange is narrow or closed, as it is here, HSE06's electronic permittivity can be far off.", "The structure's symmetry forbids piezoelectricity.", "For comparison, the crystal was relaxed again and calculated wholly in PBEsol, with a U of 7 eV on Cu. Its volume there is 0.2% larger. Its gap on the k-mesh is then 2.61 eV. That gives a mean electronic permittivity of 2.44 and a static one of 5.93, with the lowest vibration at 42 cm⁻¹. That relaxation, and any run in PBEsol with phonons or Berry phases, count in this record's times, but not in its values.", "The remaining notes are on the crystal's structure and ground state.", "The magnetic order is undecided, since the lowest states are too close to rank with confidence.", "Without a U, the gap in r²SCAN of a compound with moments on an open d shell can be several times too narrow."]}, "run_times": {"this_property": ["r²SCAN finite-difference Γ-point phonons with their ground state (31 atoms, 72 k-points, spin-polarised): 29 min on 16 vCPUs (AMD EPYC).", "r²SCAN single point with Berry-phase polarisation, 94 runs (31 atoms, 150 k-points, spin-polarised): 29 to 73 s each on 16 vCPUs (AMD EPYC), summing to 84 min.", "HSE06 single point (31 atoms, 24 k-points, spin-polarised): 69 s on 16 vCPUs (AMD EPYC).", "HSE06 DFPT permittivity and Born charges with their ground state (31 atoms, 24 k-points, further k-points of its own for the field's response, spin-polarised): 8.8 min on 32 vCPUs (AMD EPYC).", "PBEsol+U single point, 3 runs (31 atoms, spin-polarised): from 10 s (36 k-points) to 27 s (120 k-points) on 16 vCPUs (AMD EPYC), summing to 51 s.", "PBEsol+U search for the lowest filling of the orbitals (31 atoms, 8 k-points, spin-polarised, light settings): 18 s on 4 vCPUs (AMD EPYC).", "PBEsol+U relaxation (31 atoms, 36 k-points, spin-polarised, 12 steps): 36 s on 16 vCPUs (AMD EPYC).", "PBEsol+U single point with band energies, 2 runs (31 atoms, 120 k-points, spin-polarised): 30 s (bands at 22 k-points) and 49 s (bands at 106 k-points) on 16 vCPUs (AMD EPYC).", "PBEsol+U DFPT Γ-point phonons, permittivity and Born charges with their ground state (31 atoms, 48 k-points, further k-points of its own for the field's response, spin-polarised): 5.5 min on 16 vCPUs (AMD EPYC).", "Together these used 37 vCPU-hours."]}}